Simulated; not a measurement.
{"formula": "EuFeTeO6", "space_group": "P-31c", "property": "lattice thermal conductivity", "of": {"temperature_K": 600}, "method": {"name": "the phonons' Boltzmann equation with three-phonon, four-phonon and isotope scattering but none by spins, and wave-like tunnelling between branches, on forces from r²SCAN+U", "program": "The DFT code, phono3py 4.13 and FourPhonon 1.3, with our own scripts for the force constants", "known_error": "In our test of r²SCAN near 300 K on 44 crystals that are bonded in three dimensions, it lay typically 13% above single crystals' measured values and 50% above polycrystals', and one in ten was off by a factor of 2. None of those was a metal or a magnet, or held hydrogen."}, "notes": ["The crystal is taken as perfectly ordered, and any mixing of its elements on one kind of site, as in a solid solution, would usually lower the conductivity, and greatly if their masses differ widely.", "The conductivity is a mean over directions, for the perfect lattice as it is at 0 K, whether or not that survives to this temperature.", "The force constants were fitted to the forces in 78 randomly displaced supercells, without the long-range forces of Born charges, for which the crystal's gap in r²SCAN+U is too narrow.", "The forces are those of the ferromagnetic state that was calculated, at 0 K. Heat that the spins carry is left out, and so is their scattering of phonons. That scattering would lower the lattice's part, above all where the spins are disordered. In our test at 300 K, MnF₂, MnO and MnTe, and NiO and Fe₂O₃ with a U, came out at 0.7 to 1.4 times their measured conductivities, but Cr₂O₃ at 3.4 times.", "The strongest bonds set the cubic forces' share, which says little of a loosely held atom.", "The carriers' medians are weighted by the heat that each mode carries, and that of the free path needn't be the product of the other two. These medians follow whichever modes still carry the heat, so more scattering can raise them.", "Branches are counted from the lowest at each wavevector.", "The phonons' mesh has 405 wavevectors, and a listed mode's share of the heat is that of all its equivalent wavevectors together. The modes nearest Γ also stand for the longer waves that the mesh misses, so their shares, and those of the lowest frequencies, depend on the mesh.", "Tunnelling between branches is in the conductivity, and is left out of the shares of the heat and of the medians.", "The heat capacity and the diffusivity too are the vibrations' alone.", "Wavevectors q are in the reciprocal axes of the conventional cell.", "The values leave out spin–orbit coupling.", "The remaining notes are on the crystal's structure and ground state.", "r²SCAN puts Eu's filled 4f levels too high, which narrows the gap of a compound of divalent Eu or closes it, and its volume can be 5% too small. It also binds trivalent Eu too weakly, by about 0.6 eV for each Eu atom beyond its usual error, in our test against measurement.", "Beside the open 4f shell of trivalent Ce, Eu or Yb, the gap in r²SCAN+U usually opens at the 4f levels, and was 4 to 8 times too narrow in our tests on five oxides.", "r²SCAN+U can choose the wrong magnetic order, or give one to a crystal that really has none."], "caution": "Some of these results are doubtful; see the notes after them.", "values": {"conductivity_W_per_m_K": 3.0, "conductivity_by_axis_W_per_m_K": {"a": 3.1, "b": 3.1, "c": 2.9}, "isotopically_pure_conductivity_W_per_m_K": 3.1, "conductivity_in_100_nm_grains_W_per_m_K": 2.6, "conductivity_by_axis_within_one_100_nm_grain_W_per_m_K": {"a": 2.7, "b": 2.7, "c": 2.4}, "frequency_below_which_heat_is_carried_in_100_nm_grains_cm-1": {"50%": 74, "90%": 297}, "percent_of_heat_by_the_lowest_three_branches_in_100_nm_grains": 53, "lattice_thermal_diffusivity_mm2_per_s": 1.0, "isochoric_heat_capacity_MJ_per_m3_K": 2.97, "heat_carriers": {"median_free_path_nm": 9.8, "median_speed_km_per_s": 2.8, "median_lifetime_ps": 3.4, "percent_of_heat_capacity_that_carries_half_the_heat": 1.4}, "frequency_below_which_heat_is_carried_cm-1": {"50%": 65, "90%": 282}, "percent_of_heat_by_frequency_cm-1": {"0 to 50": 25, "50 to 100": 50, "100 to 150": 8, "150 to 200": 4, "200 to 250": 2, "250 to 300": 3, "300 to 350": 3, "350 to 400": 0, "over 400": 5}, "percent_of_heat_by_branch": {"1": 15, "2": 21, "3": 23, "4": 9, "5": 8, "6": 3, "7 to 54": 22}, "modes_that_carry_the_most_heat": [{"branch": 3, "at": "q = (1/9, 0, 0)", "equivalent_wavevectors": 6, "frequency_cm-1": 51, "speed_km_per_s": 6.0, "lifetime_ps": 9.4, "percent_of_heat": 6.5}, {"branch": 3, "at": "q = (1/9, 0, 1/5)", "equivalent_wavevectors": 12, "frequency_cm-1": 61, "speed_km_per_s": 5.7, "lifetime_ps": 6.1, "percent_of_heat": 6.1}, {"branch": 2, "at": "q = (1/9, 0, 1/5)", "equivalent_wavevectors": 12, "frequency_cm-1": 31, "speed_km_per_s": 2.8, "lifetime_ps": 18, "percent_of_heat": 4.8}, {"branch": 1, "at": "q = (1/9, 0, 1/5)", "equivalent_wavevectors": 12, "frequency_cm-1": 30, "speed_km_per_s": 3.6, "lifetime_ps": 9.2, "percent_of_heat": 3.8}, {"branch": 3, "at": "q = (0, 0, 1/5)", "equivalent_wavevectors": 2, "frequency_cm-1": 33, "speed_km_per_s": 4.9, "lifetime_ps": 28, "percent_of_heat": 3.8}, {"branch": 2, "at": "q = (1/9, 0, 0)", "equivalent_wavevectors": 6, "frequency_cm-1": 30, "speed_km_per_s": 3.6, "lifetime_ps": 12, "percent_of_heat": 2.9}, {"branch": 5, "at": "q = (1/9, 0, 2/5)", "equivalent_wavevectors": 12, "frequency_cm-1": 80, "speed_km_per_s": 4.7, "lifetime_ps": 3.7, "percent_of_heat": 2.1}, {"branch": 2, "at": "q = (1/9, 0, 2/5)", "equivalent_wavevectors": 12, "frequency_cm-1": 49, "speed_km_per_s": 3.2, "lifetime_ps": 6.4, "percent_of_heat": 1.6}], "heat_capacity_weighted_anharmonic_linewidth_percent_of_frequency": 3.1, "cubic_forces_at_classical_thermal_displacements_percent_of_harmonic": 21, "four_phonon_percent_of_heat_carrying_phonons_scattering": 7, "tunnelling_percent_of_conductivity": 15}, "structure": {"cell": {"a": 5.182, "c": 10.003}, "sites": [["Eu", "2b", 0, 0, 0], ["Fe", "2c", "1/3", "2/3", 0.25], ["Te", "2d", "2/3", "1/3", 0.25], ["O", "12i", 0.0134, 0.3725, 0.6421]], "relaxed_in": "r²SCAN+U (U = 2.5 eV on Fe)", "starting_structure": "a guess, made by putting other elements into another crystal's structure, and relaxing or resizing it with learned potentials"}, "ground_state": {"method": "r²SCAN+U", "program": "dft", "energy_above_hull_meV_per_atom": 0, "magnetic_order": "ferromagnetic"}, "notes_on_the_results": {"notes": ["The conductivity would be 7% higher without four-phonon scattering, and unchanged in the relaxation-time approximation.", "Our own correction for the longest sound waves, which phono3py's mesh samples poorly, gives 10% of the conductivity.", "The grains' walls are taken to scatter every phonon. The conductivity in grains includes 0.44 W/(m K) of tunnelling, which was calculated again with the walls' scattering added to the modes' widths. The values by axis within one grain include tunnelling.", "Tunnelling isn't calculated again for the mean values without four-phonon scattering and with one isotope of each element, but is held at 0.45 W/(m K).", "By the fitted force constants, the lowest optical mode at Γ is 83 cm⁻¹, moving the atoms mostly perpendicular to c, with 45% of its kinetic energy on Te, 35% on O and 20% on Fe; and the lowest mode of the waves that double the cell, at M, is 38 cm⁻¹, with 50% of its kinetic energy on O, 36% on Te and 15% on Fe. Under 40 cm⁻¹ the fit can be off by tens of cm⁻¹, and can hide a weak instability. A mode can be low because its atoms are heavy, so these shares needn't show which atom is held most loosely.", "A separate calculation of its harmonic spectrum, by frozen waves, found no imaginary mode at its own wavevectors.", "The remaining notes are on the crystal's structure and ground state.", "Its Eu has a moment of about 6 μB, which marks it as trivalent, or nearly so. The real trivalent ion has no moment in its ground state, since its orbital moment, which is left out here, cancels its spin. r²SCAN+U also puts its one empty majority-spin 4f level at or just above the Fermi level, which closes any real gap or makes it far too narrow.", "A distortion to a lower symmetry strains the crystal by up to 0.9% and shifts atoms by up to 0.02 Å, which is averaged out in the structure that is given."]}, "run_times": {"this_property": ["Drawing of randomly displaced supercells: 2 s on 4 vCPUs (AMD EPYC).", "r²SCAN+U single point, 82 runs (spin-polarised): from 98 s (54 atoms, 3×3×3 k-mesh) to 23 min (90 atoms, 18 k-points) on 16 vCPUs, summing to 8.6 h.", "phono3py and FourPhonon, phonon Boltzmann transport with three-phonon scattering and randomly sampled four-phonon processes, after a fit of force constants to given forces (18 atoms, 405 three-phonon q-points): 3.9 min on 16 vCPUs (Intel Xeon).", "Together these used 138 vCPU-hours."]}}